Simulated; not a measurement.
{"formula": "Cs2MgH4", "space_group": "I4/mmm", "property": "large polarons", "method": {"name": "r²SCAN, by Fröhlich's model and Feynman's solution of it, from the band masses, the Born charges and the vibrations at Γ", "program": "dft", "known_error": "In our tests on six simple semiconductors and halides, the electrons' coupling lay within 20% of the value that follows from measurements in five (listed by Devreese, arXiv:cond-mat/0004497) and was half of it in CuCl (whose measured phonon we took from memory), and holes, edges of d or f bands and compounds of Pb, Bi or Po weren't tested."}, "notes": ["Masses are in electron masses, at the polar phonons' energy from each band edge, and α is the Fröhlich coupling. The model leaves out short-range forces, which can trap a carrier whatever its α.", "Here k is in the reciprocal vectors of the cell that is given.", "The remaining notes are on the crystal's structure and ground state.", "The measured crystal that matches it was made under high pressure, and may be only metastable at normal pressure.", "The gap in r²SCAN is typically 20 to 30% too narrow, by our tests."], "structure": {"cell": {"a": 4.291, "c": 14.844}, "sites": [["Cs", "4e", 0, 0, 0.3535], ["Mg", "2a", 0, 0, 0], ["H", "4c", 0, 0.5, 0], ["H", "4e", 0, 0, 0.1305]], "relaxed_in": "r²SCAN", "starting_structure": "a measured one, of the deuterated compound, from the Crystallography Open Database"}, "values": {"electron_frohlich_coupling": 1.49, "electron_polaron_binding_meV": 150, "electron_polaron_mass_m_e": 0.62, "hole_frohlich_coupling": 2.5, "hole_polaron_binding_meV": 256, "hole_polaron_mass_m_e": null, "mean_longitudinal_polar_phonon_meV": 99}, "ground_state": {"method": "r²SCAN", "program": "dft", "energy_above_hull_meV_per_atom": 6, "magnetic_order": "none"}, "notes_on_the_results": {"notes": ["ε∞ is 3.38 and ε₀ is 9.17, and 1/ε∞ − 1/ε₀, as a mean over directions, is 0.184. The longitudinal polar modes that screen most lie between 78 and 132 meV.", "Electrons, at a point near k = (0.24, 0.24, 0): the conductivity mass is 0.47, and α uses ⟨√m⟩² = 0.46. Summed over the polar modes, α is 1.49, and with a mean phonon of 99 meV the length √(ħ/2mω) is 9.2 Å. The polaron is bound by 150 meV, and its mass is 0.62. Another valley at a point near k = (0.52, 0, 0), 0.15 eV further from the gap, is left out.", "Holes, at a point near k = (0.35, 0, 0): the conductivity mass is 1.3, and α uses ⟨√m⟩² = 1.3. Summed over the polar modes, α is 2.50, and with a mean phonon of 99 meV the length √(ħ/2mω) is 5.5 Å. That is only a few atomic spacings, so the model's values are rough, and the carrier may well trap itself and hop. The polaron is bound by 256 meV, and its mass is 2.4. With the band's anisotropy, the coupling adds to the polaron's mass, to first order, as α = 2.86 would in a round band. By direction and band, the masses run from about 0.69 to 3.5 or more, so one mass stands for them only roughly. The conductivity mass and the polaron's mass are unsure, since they depend on how the band is interpolated and averaged between the calculated directions. So the polaron's mass counts as no value.", "Each band within 0.12 eV of an edge is calculated out to 0.4 Å⁻¹ from it, and interpolated smoothly between the calculated directions. The conductivity mass is from the carriers' mean squared speed in those bands, by Boltzmann's weights. Their kT is set to two fifths of the phonons' energy, so that a parabolic band's current would be carried at that energy.", "For the coupling and the range of masses, a band is taken as a parabola in each direction, which understates α and the polaron's mass where it flattens further out. Where it doesn't reach the phonons' energy, the parabola is fitted where it comes nearest to that, and is rough. In the coupling, a split-off band counts by its Boltzmann factor at 300 K, or is left out if it's over 0.04 eV away and flat in some direction. A polaron's mass is the conductivity mass times the factor that Feynman's whole solution gives for the ellipsoid that best fits its band."]}, "run_times": {"this_property": ["r²SCAN DFPT Γ-point phonons, permittivity and Born charges with their ground state (7 atoms, 64 k-points, further k-points of its own for the field's response): 32 s on 4 vCPUs (Intel Xeon).", "r²SCAN single point with band energies, 4 runs (7 atoms, 64 k-points): from 5 s (bands at 11 k-points) to 8 s (bands at 98 k-points) on 4 vCPUs (Intel Xeon), summing to 27 s.", "Together these used 3.9 vCPU-minutes."]}}